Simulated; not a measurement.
{"fragment": "SiHF", "formula": "SiHF", "face": "C49-TiSi₂(021)", "about": "Part of a network of reactions for the thermal atomic layer deposition of TiSi2 on itself. The slab was cut from the crystal at rev-vdW-DF2's lattice (a = 3.537, b = 13.585, c = 3.572 Å), and is 8.6 Å thick, with its lowest 56% of atoms held and Si outermost. In rev-vdW-DF2 it had the lowest surface energy, by only 0.1%, of 34 endings of 9 low-index faces that aren't polar, each in its smallest cell, at chemical potentials midway between those of the film's equilibria with its two neighbouring solids. In rev-vdW-DF2's tests of this slab with Cl, CO and an adatom, a finer k-mesh than the energies' moved an energy of adsorption by up to 0.010 eV (0.7%), a wider cell (where the site was the same) by 0.01 eV (0.8%), and more held layers by 0.04 eV (3.3%), where the percentages are of those energies' mean size. By rev-vdW-DF2's static energies this ending would take up more Si even at the film's Si-poor limit, so a lone fragment here binds to a face that would probably be partly covered. The solid TiSi2 of a cycle's reactions is the usual form, against which this one's static energy is -0.015 eV an atom in rev-vdW-DF2. The film is taken to be this form of the crystal, though it may grow in another, or be amorphous.", "method": "Plane-wave PAW DFT. rev-vdW-DF2 made the structures and vibrations, from starts that learned potentials proposed, and r²SCAN+rVV10, optB88-vdW and RPBE are single points on those structures. optB88-vdW is close kin to rev-vdW-DF2, so their agreement shows little, and RPBE has no dispersion, so it binds large fragments too weakly. A star marks what is adsorbed. Each fragment is alone in its cell on a clean face, where a film that grows is crowded and rough. Energies are electronic, with no zero-point energy unless they say so. The slab is Ti30Si60, with its lowest 50 atoms held, in a cell of 1.36 nm² by 25 Å, with a dipole correction. Its k-mesh is 2×2 shifted for structures and 3×3 for energies, which are extrapolated from a Gaussian smearing of 0.2 eV. Each energy had a search for lower electronic states. rev-vdW-DF2's also tested for a magnet, and the other methods have spin only where it found one. Free molecules and solids were relaxed in rev-vdW-DF2 too, in cells and meshes of their own, and each method has one cutoff for them and the slab. Atoms count as bonded within 1.22 times the sum of their covalent radii plus 0.1 Å, and hollows of different stacking aren't told apart. Wavenumbers are with the slab held still, so by the reduced mass the stretch of a bond to one of its atoms is too low, by up to about half where that atom is much the lighter.", "search": "The learned potential PET-MAD relaxed 40 starts, which were made by docking it at random sites. It then tried 16 changes to the lowest. Another learned potential relaxed 96 more starts. DFT relaxed 5 of the proposed structures.", "known_errors": ["Against 9 binding energies of H, O and small molecules on Ru, Rh and Ir, derived from measurements, the mean absolute error was 0.33 eV (29% of the mean size) in rev-vdW-DF2, 0.49 (43%) in r²SCAN+rVV10, 0.33 (29%) in optB88-vdW and 0.29 (25%) in RPBE. In rev-vdW-DF2, all of them were too strong. RPBE's error is mostly that of NH₃ and two alkanes, which it binds too weakly or not at all. In rev-vdW-DF2, 7 differences between them of over 0.2 eV (0.61 on average) were 25% off, and 100% had the right sign. So rev-vdW-DF2 missed our pass mark (0.2 eV and 25%, with differences under 50% off and 85% right in sign). Trends between faces are barely tested. No measured case had a halogen, a precursor or a large ligand, or was on Mo or a compound.", "A random 75 early fragments were searched again, about three times as hard and from another seed. In rev-vdW-DF2 that found a state over 0.1 eV lower (3% of a mean formation energy) in 6 of them, by at most 0.8 eV. The larger ones among them had had about 50 to 65 starts on PET-MAD, where later ones have 112."], "first_starts_that_became_something_else_on_PET-MAD": {"SiH* + F*": 3, "SiF* + H*": 2}, "formation_energy_eV": {"reaction": "HF(g) + SiH4(g) → SiHF* + 2 H2(g)", "rev-vdW-DF2": -1.72, "r²SCAN+rVV10": -1.87, "optB88-vdW": -1.7, "RPBE": -1.26, "range": "0.61 eV, 37% of their mean size (0.17 eV without RPBE)", "signs": "agree"}, "in_rev-vdW-DF2": {"bonded": "Si to 2 Si", "bonds_to_the_slab_Å": {"Si2–Si(s)": [2.38, 2.38]}, "own_bonds_Å": {"F1–Si2": 1.62, "Si2–H3": 1.5}, "bader_charge_e": 0.01, "bader_charges_e": {"F1": -0.88, "Si2": 1.53, "H3": -0.63}, "work_function_eV": {"clean": 4.95, "with_it": 4.99}, "largest_move_of_a_slab_atom_Å": 0.13, "wavenumbers_cm-1": "68 110 154 254 282 552 782 794 2104", "poses_and_their_eV_above_it_on_the_structures_mesh": [["Si to 2 Si", 0.0], ["Si to 3 Si and 2 Ti; H to 1 Ti", 0.04], ["Si to 2 Si and 1 Ti", 0.05], ["Si to 2 Si and 2 Ti; H to 1 Ti", 0.15]], "structure_Å": "F1 0.00 0.00 2.21; Si2 -0.89 -1.03 1.32; H3 -1.61 -1.85 2.34; Si(s) 0.27 -2.29 -0.33; Si(s) -2.30 -0.05 -0.33"}, "run_times": ["a search for a fragment's poses with the learned potential PET-MAD (93 atoms): 222 s on 16 vCPUs (Intel Xeon).", "relaxations with a learned potential, and not DFT (93 atoms): 11 s on one shared H100.", "rev-vdW-DF2 relaxation of a slab, 6 runs (90 to 93 atoms): 52 to 305 s each on 16 vCPUs (AMD EPYC, Intel Xeon).", "rev-vdW-DF2 single point on a slab, with a search for lower electronic states, 3 runs (90 to 93 atoms): 31 to 283 s each on 16 vCPUs (AMD EPYC, Intel Xeon).", "r²SCAN+rVV10 single point on a slab, with a search for lower electronic states, 2 runs (90 to 93 atoms): 119 to 221 s each on 16 vCPUs (AMD EPYC).", "optB88-vdW single point on a slab, with a search for lower electronic states, 2 runs (90 to 93 atoms): 33 to 119 s each on 16 vCPUs (AMD EPYC, Intel Xeon).", "RPBE single point on a slab, with a search for lower electronic states, 2 runs (90 to 93 atoms): 44 to 59 s each on 16 vCPUs (AMD EPYC, Intel Xeon).", "rev-vdW-DF2 force constants of an adsorbate by finite differences in the DFT code (93 atoms): 358 s on 16 vCPUs (Intel Xeon)."]}